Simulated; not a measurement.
{"formula": "BaNiTeO6", "space_group": "P312", "property": "phonon spectrum", "method": {"name": "harmonic phonons by finite displacements in r²SCAN+U", "program": "The DFT code for the forces and phonopy 4.13 for the interpolation, with our own scripts for the force constants and sums", "known_error": "In our tests of r²SCAN on insulators without moments, the highest optical frequency at Γ, without any longitudinal shift, was typically 1.3% from the measured one (91 crystals) and the entropy at 298 K 1.2% (62), with nine in ten within about 6 and 4%, but one soft polar mode was 30% too low."}, "notes": ["The force constants are from frozen waves at 8 distinct wavevectors, on a superlattice that is at least 11 Å across.", "The LO–TO splitting is from Born charges and ε∞ found by perturbation theory with r²SCAN+U.", "The optical frequencies at Γ are without the shift of the longitudinal modes.", "The sums over the modes are given whether or not the crystal survives to each temperature, and leave out anharmonicity and thermal expansion.", "An instability between the calculated wavevectors could be missed, as could a weak one to a uniform strain.", "The Debye temperature is that of a Debye spectrum with the same mean frequency, and can lie far from the usual one, which rests on the sound waves.", "The dispersion's lines are in the reciprocal axes of the conventional cell, and run from Γ up to the wave that doubles the primitive cell. A point with * is interpolated, which is least sure for the lowest branches, and can make a real mode imaginary. At ζ = 0 the longitudinal modes have their shift for that direction.", "The values leave out spin–orbit coupling.", "The remaining notes are on the crystal's structure and ground state.", "In a compound of low-spin Fe, Co or Ni without moments, the gap in r²SCAN+U can be too wide as well as too narrow."], "structure": {"cell": {"a": 5.041, "c": 5.86}, "sites": [["Ba", "1a", 0, 0, 0], ["Ni", "1d", "1/3", "2/3", 0.5], ["Te", "1f", "2/3", "1/3", 0.5], ["O", "6l", 0.0077, 0.3851, 0.6831]], "relaxed_in": "r²SCAN+U (U = 2.4 eV on Ni)", "starting_structure": "a calculated one from the Alexandria database"}, "values": {"has_imaginary_modes": false, "highest_frequency_cm-1": 706, "optical_frequencies_at_gamma_cm-1": [93, 93, 127, 219, 224, 224, 287, 317, 325, 325, 373, 373, 516, 516, 532, 532, 587, 588, 588, 604, 643, 693, 693, 696], "highest_longitudinal_frequency_at_gamma_cm-1": 705, "frequencies_at_zone_boundary_cm-1": {"L": [56, 81, 81, 106, 136, 150, 213, 231, 244, 275, 287, 287, 323, 376, 387, 519, 535, 537, 562, 568, 606, 609, 623, 637, 690, 692, 699], "A": [59, 59, 76, 76, 106, 158, 220, 220, 221, 295, 313, 327, 327, 375, 375, 516, 516, 533, 533, 589, 593, 593, 603, 688, 688, 693, 696], "M": [61, 73, 93, 109, 131, 149, 211, 235, 244, 281, 286, 290, 321, 375, 382, 514, 537, 539, 562, 568, 609, 616, 625, 629, 689, 690, 705]}, "dispersion_cm-1": {"(ζ, 0, 0)": {"ζ = 0": [0, 0, 0, 93, 106, 127, 219, 224, 231, 287, 317, 325, 340, 373, 379, 517, 532, 532, 575, 587, 588, 604, 622, 643, 693, 696, 705], "ζ = 1/4": [37, 64, 89, 92, 123, 138, 201, 234, 235, 275, 296, 329, 334, 372, 377, 517, 533, 535, 570, 572, 605, 607, 623, 637, 691, 693, 705], "ζ = 1/2": [61, 73, 93, 109, 131, 149, 211, 235, 244, 281, 286, 290, 321, 375, 382, 514, 537, 539, 562, 568, 609, 616, 625, 629, 689, 690, 705]}, "(ζ, ζ, 0)": {"ζ = 0": [0, 0, 0, 93, 106, 127, 219, 224, 231, 287, 317, 325, 340, 373, 379, 517, 532, 532, 575, 587, 588, 604, 622, 643, 693, 696, 705], "ζ = 1/3*": [72, 79, 114, 116, 130, 154, 205, 216, 239, 265, 281, 311, 346, 363, 372, 510, 534, 544, 544, 592, 610, 618, 619, 627, 690, 696, 697], "ζ = 1/2": [61, 73, 93, 109, 131, 149, 211, 235, 244, 281, 286, 290, 321, 375, 382, 514, 537, 539, 562, 568, 609, 616, 625, 629, 689, 690, 705]}, "(0, 0, ζ)": {"ζ = 0": [0, 0, 0, 93, 93, 174, 219, 224, 224, 299, 317, 325, 325, 373, 373, 517, 517, 532, 532, 588, 588, 588, 604, 692, 693, 693, 696], "ζ = 1/4*": [36, 37, 69, 87, 88, 169, 220, 222, 222, 297, 315, 325, 327, 373, 375, 516, 517, 532, 533, 589, 589, 591, 603, 691, 691, 692, 696], "ζ = 1/2": [59, 59, 76, 76, 106, 158, 220, 220, 221, 295, 313, 327, 327, 375, 375, 516, 516, 533, 533, 589, 593, 593, 603, 688, 688, 693, 696]}}, "density_of_states": {"bin_width_cm-1": 40, "percent_of_modes": [0, 7, 9, 5, 3, 7, 6, 6, 5, 7, 0, 0, 4, 10, 6, 12, 2, 11]}, "mean_frequency_cm-1": 389, "mean_frequency_by_element_cm-1": {"Ba": 96, "Ni": 360, "Te": 250, "O": 466}, "debye_temperature_of_the_mean_frequency_K": 747, "widest_gap_cm-1": 123, "branch_groups": [{"branches": 13, "range_cm-1": [0, 348], "kinetic_energy_percent": {"O": 47, "Ba": 23, "Te": 18, "Ni": 11}}, {"branches": 2, "range_cm-1": [362, 387], "kinetic_energy_percent": {"O": 59, "Ni": 29, "Te": 12}}, {"branches": 12, "range_cm-1": [510, 706], "kinetic_energy_percent": {"O": 89}}], "zero_point_energy_meV_per_atom": 72.4, "vibrational_free_energy_meV_per_atom": {"50 K": 72, "100 K": 70, "200 K": 61, "298 K": 45, "600 K": -38, "1000 K": -203}, "vibrational_entropy_J_per_K_mol_atoms": {"50 K": 1.7, "100 K": 5.2, "200 K": 12.4, "298 K": 18.8, "600 K": 33.3, "1000 K": 45.4}, "isochoric_heat_capacity_J_per_K_mol_atoms": {"50 K": 3.2, "100 K": 7.2, "200 K": 13.9, "298 K": 18.2, "600 K": 22.8, "1000 K": 24.1}, "isochoric_specific_heat_at_298_K_J_per_g_K": 0.389, "mean_on_site_force_constant_N_per_m": {"Ba": 89, "Ni": 553, "Te": 705, "O": 237}, "rms_displacement_along_one_axis_at_298_K_Å": {"Ba": 0.09, "Ni": 0.066, "Te": 0.064, "O": 0.088}, "rms_displacement_along_one_axis_at_0_K_Å": {"Ba": 0.038, "Ni": 0.035, "Te": 0.03, "O": 0.056}, "rms_displacement_by_axis_at_298_K_Å": {"Ba": {"c": 0.074, "perpendicular to c": 0.097}, "Ni": {"c": 0.075, "perpendicular to c": 0.061}, "Te": {"c": 0.072, "perpendicular to c": 0.06}, "O": {"c": 0.093, "perpendicular to c": 0.085}}}, "ground_state": {"method": "r²SCAN+U", "program": "dft", "energy_above_hull_meV_per_atom": 14, "magnetic_order": "none"}, "notes_on_the_results": {"notes": ["The zone's boundary is listed only where a wave doubles the cell. The softest mode there has 53% of its kinetic energy on Ba, 20% on Te and 19% on O, and moves the atoms mostly perpendicular to c. Ba moves furthest."]}, "run_times": {"this_property": ["r²SCAN+U single point, 13 runs (9 atoms, 192 k-points): 9 to 32 s each on 4 vCPUs, summing to 4.1 min.", "r²SCAN+U single point, 91 runs: from 8 s (18 atoms, 96 k-points) to 75 s (36 atoms, 48 k-points) on 16 vCPUs, summing to 41 min.", "r²SCAN+U DFPT permittivity and Born charges with their ground state (9 atoms, 150 k-points, further k-points of its own for the field's response): 23 s on 16 vCPUs (AMD EPYC).", "phonopy, phonon spectrum and thermal properties from given force constants (9 atoms): 3 s on 4 vCPUs (AMD EPYC).", "phonopy, phonon density of states from given force constants (9 atoms): 2 s on 4 vCPUs (AMD EPYC).", "phonopy, phonon dispersion from given force constants (9 atoms): 1 s on 4 vCPUs (AMD EPYC).", "Together these used 11 vCPU-hours."]}}